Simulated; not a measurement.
{"formula": "MgAuO2", "space_group": "Cmmm", "property": "Seebeck coefficient against doping and temperature", "of": {"carriers": "electrons"}, "method": {"name": "Boltzmann equation at a constant relaxation time, on r²SCAN's bands with spin–orbit coupling", "program": "The DFT code and BoltzTraP2 26.3.1", "known_error": "In our tests on six undoped semimetals at 300 K, it had the wrong sign in four, and missed the measured coefficients by 9 to 177 μV/K. In later tests with the DFT code on ScAs and WSi₂, whose bands overlap by over 1 eV, it had the right signs, and missed their small coefficients by up to 7 μV/K. Our only test on a doped crystal whose bands overlap by over 0.1 eV in r²SCAN was Cu₃SbSe₄, which is really a semiconductor, and there it missed measured coefficients by up to 340 μV/K."}, "notes": ["BoltzTraP2 interpolated the bands from 746 k-points that symmetry leaves distinct, and misses further points near the edges by about 1 meV.", "Each mass is that of one parabolic band with as many electrons and the same conductivity or Seebeck coefficient. Those are of the electrons alone, and count the undoped crystal's own among them.", "The values without an axis are for grains of all orientations side by side.", "While one sign of carrier conducts, the coefficient depends on how the relaxation time changes with energy, and not on its length. The second set of values has scattering in proportion to the density of states, which in doped crystals missed measurements by more, nearly always falling short, and sometimes had the wrong sign. Among undoped semimetals it had the measured sign in CoSi, NbP, NbAs, TaAs and ScAs, but on r²SCAN's bands not in Fe₂VAl.", "Doping only moves the Fermi level in the static crystal's bands, which is crude at 10²¹ per cm³. Phonon drag and polarons are left out, and whether the crystal can be so doped or so heated isn't calculated."], "caution": "Some of these results are doubtful; see the notes after them.", "structure": {"cell": {"a": 5.648, "b": 11.21, "c": 3.03}, "sites": [["Mg", "4e", 0.25, 0.25, 0], ["Au", "2c", 0.5, 0, 0.5], ["Au", "2d", 0, 0, 0.5], ["O", "4i", 0, 0.1175, 0], ["O", "4j", 0, 0.3126, 0.5]], "relaxed_in": "r²SCAN", "starting_structure": "a calculated one from the Materials Project"}, "values": {"net_doping_per_cm3": [1e+18, 1e+19, 1e+20, 1e+21], "seebeck_coefficient_microvolt_per_K": {"300 K": [-27, -28, -37, -61], "600 K": [1, 0, -7, -48], "900 K": [27, 27, 22, -16]}, "seebeck_coefficient_with_scattering_by_density_of_states_microvolt_per_K": {"300 K": [83, 85, 97, 136], "600 K": [49, 50, 56, 99], "900 K": [39, 40, 43, 69]}, "seebeck_coefficient_by_axis_microvolt_per_K": {"a": {"300 K": [25, 25, 23, 18], "600 K": [51, 51, 51, 50], "900 K": [72, 72, 73, 76]}, "b": {"300 K": [-119, -120, -123, -92], "600 K": [-110, -111, -115, -110], "900 K": [-105, -105, -107, -106]}, "c": {"300 K": [-22, -23, -32, -65], "600 K": [6, 5, -3, -53], "900 K": [34, 33, 28, -20]}}, "conductivity_over_relaxation_time_1e18_per_ohm_m_s": {"300 K": [20, 20, 20, 29], "600 K": [25, 25, 25, 28], "900 K": [31, 31, 31, 30]}, "conductivity_over_relaxation_time_by_axis_1e18_per_ohm_m_s": {"a": {"300 K": [15, 15, 15, 13], "600 K": [20, 20, 19, 15], "900 K": [24, 24, 23, 19]}, "b": {"300 K": [11, 11, 12, 26], "600 K": [11, 11, 12, 20], "900 K": [11, 11, 12, 17]}, "c": {"300 K": [33, 33, 34, 47], "600 K": [43, 43, 43, 48], "900 K": [58, 57, 57, 56]}}, "undoped_seebeck_coefficient_microvolt_per_K": {"300 K": -27, "600 K": 1, "900 K": 27}, "undoped_seebeck_coefficient_with_scattering_by_density_of_states_microvolt_per_K": {"300 K": 83, "600 K": 49, "900 K": 39}, "undoped_seebeck_coefficient_by_axis_microvolt_per_K": {"a": {"300 K": 25, "600 K": 51, "900 K": 72}, "b": {"300 K": -119, "600 K": -110, "900 K": -105}, "c": {"300 K": -21, "600 K": 6, "900 K": 34}}, "undoped_conductivity_over_relaxation_time_1e18_per_ohm_m_s": {"300 K": 20, "600 K": 25, "900 K": 31}, "undoped_conductivity_over_relaxation_time_by_axis_1e18_per_ohm_m_s": {"a": {"300 K": 15, "600 K": 20, "900 K": 24}, "b": {"300 K": 11, "600 K": 11, "900 K": 11}, "c": {"300 K": 33, "600 K": 43, "900 K": 58}}, "undoped_carriers_of_each_sign_per_cm3": {"300 K": 2.5e+20, "600 K": 3.8e+20, "900 K": 5.6e+20}, "fermi_level_above_the_conduction_band_bottom_eV": {"300 K": [-0.01, -0.01, 0.0, 0.04], "600 K": [-0.06, -0.06, -0.05, 0.01], "900 K": [-0.11, -0.11, -0.1, -0.03]}, "conductivity_mass_in_electron_masses": {"300 K": [1.6, 1.6, 1.6, 1.8], "600 K": [2.3, 2.3, 2.4, 2.5], "900 K": [3.0, 3.0, 3.1, 3.2]}, "seebeck_mass_in_electron_masses": {"300 K": [5.8, 5.8, 5.8, 5.4], "600 K": [4.9, 4.9, 4.9, 4.6], "900 K": [4.2, 4.2, 4.2, 4.0]}, "highest_power_factor_over_relaxation_time_1e10_W_per_m_K2_s": {"300 K": 11, "600 K": 6.4, "900 K": 0.8}, "doping_at_that_power_factor_per_cm3": {"300 K": 1e+21, "600 K": 1e+21, "900 K": 1e+21}, "seebeck_coefficient_at_that_power_factor_microvolt_per_K": {"300 K": -61, "600 K": -48, "900 K": -16}, "overlap_of_these_bands_eV": 0.2}, "ground_state": {"method": "r²SCAN", "program": "dft", "energy_above_hull_meV_per_atom": 66, "magnetic_order": "none"}, "notes_on_the_results": {"notes": ["The undoped crystal's own electrons and holes change the coefficient by 10 μV/K or more up to 10²¹ per cm³ at 300 K, up to 10²¹ at 600 K and up to 10²¹ at 900 K, and the second set's often at heavier doping and lower temperature too. Those values, of which some even have their sign reversed, hang on the overlap, and on giving electrons and holes the same relaxation time. r²SCAN can close a real gap. HSE06 gives these bands a gap of 0.37 eV.", "The bands have an overlap of 0.20 eV, against an overlap of 0.19 eV without spin–orbit coupling. A narrow gap or an overlap can change much with the method, and these results with it.", "Within 0.3 eV of their bottom, the conduction bands have minima at a point near k = (0.22, 0.56, 0.27) (8 valleys) and at the zone-boundary point k = (0.5, 0.5, 0.5) (2 valleys, 0.14 eV higher). Here k is in the reciprocal axes of the conventional cell. Valleys with a barrier of under 15 meV between them count as one.", "If the real crystal has a gap, even HSE06 may leave it too narrow or closed, since the structure was relaxed without one, which can move the bonds that set it.", "The undoped values hang on the overlap, and the coefficient above all on the assumption that electrons and holes have the same relaxation time. At 300 K the two sets disagree even in its sign, so the bands alone don't settle it.", "The highest power factor is sought among the dopings of 10¹⁷ to 10²¹ per cm³ that give the coefficient the carriers' own sign, and leave the Fermi level within 0.5 eV of the overlap. At 300, 600 and 900 K it is still rising at one of those limits. At 300, 600 and 900 K its coefficient is under 100 μV/K in size, so the carriers' own conduction of heat would leave a poor thermoelectric.", "The remaining notes are on the crystal's structure and ground state.", "The ground state's bands, in r²SCAN, touch or overlap only slightly, and that functional can close a real gap."]}, "run_times": {"this_property": ["r²SCAN+SOC single point with band energies, 4 runs (8 atoms, 528 k-points): from 17 s (bands at 79 k-points) to 29 s (bands at 290 k-points) on 16 vCPUs (Intel Xeon), summing to 94 s.", "BoltzTraP2, band interpolation and Boltzmann transport (8 atoms, 2 bands, 746 irreducible k-points): 31 s on 4 vCPUs (Intel Xeon).", "BoltzTraP2, band interpolation and search for valleys (8 atoms, 2 bands, 746 irreducible k-points): 29 s on 4 vCPUs (Intel Xeon).", "Together these used 29 vCPU-minutes."]}}